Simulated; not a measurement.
{"material": "amorphous Al₀.₆Si₀.₄O₁.₇ on monolayer MoTe₂", "family": "amorphous insulators on monolayer channels", "design": {"channel": "MoTe2", "host": "Al", "guest": "Si", "share": 0.4, "nitrogen": 0}, "what": "one periodic stack of amorphous Al₀.₆Si₀.₄O₁.₇ and monolayer MoTe₂, with two interfaces", "formula": "Al36Mo12H8O106Si24Te24", "method": "A stack is periodic, with one perfect trigonal prismatic sheet of 12 formula units between the two faces of a film of the insulator. The film was melted and quenched alone by the learned potential PET-MAD, with every mass set to 25 u, and four hydrogens on each face, which extra anions balance (two H₂O in an oxide). Restraints kept it within 21 Å, the anions apart, and each hydrogen on an anion near its face. That potential, with D3's dispersion, laid the sheet on the film and set the stack's height. Then r²SCAN+rVV10 relaxed its atoms for up to about eight steps at Γ, and r²SCAN at one other k-point lined up the sheet and the film's middle by the potentials at their atoms. The insulator's edges are medians over 6 cells of the glass alone, which PET-MAD quenched and r²SCAN relaxed. They are from PBE0 with 1/ε∞ of exact exchange, in one snapshot of PET-MAD's zero-point and 300 K vibrations. The sheet is cut from the 2H crystal, as r²SCAN+rVV10 relaxes that. Its edges are the free sheet's in HSE06, each moved as spin–orbit coupling moves r²SCAN's. The code is our DFT code, but for the crystal, the spin–orbit shifts and the glass's ε∞, which are VASP's.", "check_against_measurements": {"summary": "This method failed its check, against 20 barriers for holes by photoemission on MoS₂ and WS₂ of one or more layers. A change of insulator was 1.31 eV off (root mean square), where 0.5 was allowed and predicting no change gives 1.28. The values were 1.0 eV off, and the worst, one each of TiO₂ and ZnO, 2.5 eV. Three changes of channel on silica were 0.95 eV off, against 0.57. Six conduction edges by internal photoemission were from 0.4 eV too low to 1.4 eV too high. These figures are from before hydrogen was tethered to the anions in the melt. The channel's gap, which the barrier for electrons subtracts, is unchecked, as are the density, the permittivity and the bonds.", "properties": {}}, "caveats": ["The barriers rest on the dipoles of the film's faces, which the potential and the assumed amount of hydrogen set, and the standard errors leave that out. The potential feels no long-range field, and nothing keeps a film unpolarised. So a stack's barriers are for the film's middle, between faces whose own can differ by 2 eV. An insulator that is grown on a sheet may meet it quite differently, and its screening of the sheet's gap isn't included.", "A stack has a gap if r²SCAN gives it over 0.3 eV at its one k-point. The others are averaged in, and the mean is unsound if they are the majority.", "By our own rule, a cell is partly crystallised if its cations' strongest Bragg peak is over half a perfect crystal's. Glassy ones have 0.15 to 0.4 of it, and some lie between.", "The hybrid's gaps of these glasses can miss those of real films by about 2 eV either way. Silica's is 9.9 eV against a measured 8.9 (Afanas'ev and Stesmans, 2000).", "The quick quench leaves defects in some films, such as molecules of water, or silicon with under four anions."], "this_stack": {"electron_barrier_ev": 1.069, "hole_barrier_ev": 5.7, "r2scan_gap_at_one_k_point_ev": 1.522}, "mean_of_all_stacks": {"electron_barrier_ev": 1.752, "hole_barrier_ev": 5.015, "percent_with_a_gap": 100.0}, "partly_crystallised": false, "strongest_bragg_peak_of_the_cations": 0.232, "closest_pair_across_without_hydrogen": {"atoms": "Te–O", "angstrom": 3.16}, "hydrogens_on_no_anion": 0, "oxygens_with_two_or_more_hydrogens": 0, "silicons_with_under_four_anions": 0, "quench_ps": 13.8, "structure_from_learned_potential": {"lattice_angstrom": [[12.271, 0.0, 0.0], [-6.135, 10.627, 0.0], [0.0, 0.0, 27.314]], "sites_fractional": [["Mo", 0.1722, 0.6671, 0.0613], ["Te", 0.8429, 0.3364, 0.9983], ["Te", 0.8391, 0.3347, 0.1289], ["Mo", 0.3407, 0.0022, 0.0602], ["Te", 0.0062, 0.6674, 0.9953], ["Te", 0.008, 0.6696, 0.1275], ["Mo", 0.1748, 0.1689, 0.0618], ["Te", 0.8413, 0.8349, 0.9948], ["Te", 0.8421, 0.8361, 0.127], ["Mo", 0.3406, 0.5023, 0.0619], ["Te", 0.0096, 0.1722, 0.9972], ["Te", 0.0073, 0.166, 0.1283], ["Mo", 0.5083, 0.8347, 0.06], ["Te", 0.1715, 0.4988, 0.9968], ["Te", 0.1751, 0.5031, 0.1285], ["Mo", 0.5077, 0.3363, 0.0614], ["Te", 0.1736, 0.0025, 0.9949], ["Te", 0.1757, 0.0018, 0.1267], ["Mo", 0.6749, 0.6693, 0.0614], ["Te", 0.3408, 0.3361, 0.9957], ["Te", 0.341, 0.3355, 0.1275], ["Mo", 0.8427, 0.0021, 0.0609], ["Te", 0.5077, 0.667, 0.9952], ["Te", 0.5081, 0.6699, 0.1267], ["Mo", 0.6743, 0.1687, 0.0619], ["Te", 0.3397, 0.8332, 0.9946], ["Te", 0.3405, 0.8346, 0.1248], ["Mo", 0.8411, 0.5029, 0.0626], ["Te", 0.5089, 0.1698, 0.9954], ["Te", 0.5063, 0.1686, 0.1266], ["Mo", 0.0083, 0.8355, 0.061], ["Te", 0.6752, 0.5027, 0.9958], ["Te", 0.6734, 0.5022, 0.1276], ["Mo", 0.0076, 0.3351, 0.0641], ["Te", 0.676, 0.0035, 0.995], ["Te", 0.676, 0.001, 0.1257], ["O", 0.7224, 0.5144, 0.4645], ["O", 0.9531, 0.682, 0.7833], ["Si", 0.7642, 0.112, 0.7533], ["O", 0.5682, 0.4933, 0.7917], ["O", 0.5533, 0.7718, 0.6799], ["O", 0.3705, 0.8628, 0.548], ["Al", 0.543, 0.1692, 0.3841], ["O", 0.3961, 0.1441, 0.3586], ["Al", 0.7622, 0.4744, 0.6739], ["Si", 0.1913, 0.3343, 0.6043], ["O", 0.3268, 0.6044, 0.8969], ["O", 0.5526, 0.5794, 0.5287], ["O", 0.9159, 0.5097, 0.5189], ["Al", 0.0721, 0.838, 0.2633], ["O", 0.3943, 0.082, 0.4852], ["O", 0.399, 0.9732, 0.3114], ["O", 0.6747, 0.2956, 0.3564], ["Si", 0.4615, 0.8954, 0.3448], ["O", 0.5486, 0.6267, 0.4384], ["Al", 0.267, 0.6929, 0.4104], ["Al", 0.5081, 0.2354, 0.4927], ["Al", 0.984, 0.6709, 0.7201], ["O", 0.8809, 0.4807, 0.712], ["O", 0.2986, 0.6128, 0.6936], ["O", 0.0473, 0.9664, 0.2439], ["Al", 0.6478, 0.016, 0.2618], ["O", 0.3047, 0.81, 0.3637], ["Al", 0.1796, 0.8716, 0.6516], ["O", 0.113, 0.6495, 0.7146], ["Si", 0.6224, 0.6379, 0.8064], ["O", 0.6168, 0.4339, 0.699], ["Si", 0.9745, 0.5882, 0.4058], ["O", 0.4128, 0.9939, 0.8075], ["O", 0.5447, 0.0235, 0.3855], ["Al", 0.1568, 0.3866, 0.7916], ["Si", 0.2334, 0.2444, 0.7047], ["Si", 0.1818, 0.1551, 0.5374], ["O", 0.8708, 0.3944, 0.7979], ["O", 0.5122, 0.8137, 0.3855], ["O", 0.1134, 0.0068, 0.5493], ["O", 0.4235, 0.7787, 0.8276], ["O", 0.8465, 0.8539, 0.6944], ["O", 0.339, 0.8183, 0.4564], ["Si", 0.439, 0.6439, 0.6618], ["O", 0.5976, 0.2526, 0.4404], ["O", 0.0232, 0.2483, 0.2452], ["O", 0.832, 0.3095, 0.8867], ["O", 0.8424, 0.4426, 0.284], ["Al", 0.0081, 0.941, 0.7245], ["O", 0.0662, 0.8416, 0.6992], ["O", 0.8314, 0.2442, 0.72], ["O", 0.1209, 0.2281, 0.8119], ["O", 0.9582, 0.9009, 0.7845], ["O", 0.1831, 0.6168, 0.5368], ["Al", 0.0442, 0.8524, 0.4549], ["O", 0.9418, 0.8536, 0.6112], ["Al", 0.4737, 0.3908, 0.661], ["Al", 0.7738, 0.4294, 0.5558], ["Si", 0.8359, 0.7605, 0.6496], ["O", 0.4787, 0.2472, 0.644], ["O", 0.9748, 0.0805, 0.3148], ["O", 0.7691, 0.5694, 0.5564], ["Al", 0.6865, 0.8379, 0.7164], ["O", 0.5529, 0.8968, 0.3018], ["O", 0.9777, 0.6252, 0.3492], ["Al", 0.5834, 0.7129, 0.4937], ["Al", 0.2919, 0.9385, 0.4639], ["Al", 0.8586, 0.6205, 0.4977], ["O", 0.5251, 0.4376, 0.5979], ["O", 0.2409, 0.1971, 0.3098], ["O", 0.533, 0.243, 0.7834], ["O", 0.9439, 0.78, 0.519], ["O", 0.7628, 0.6967, 0.8315], ["Al", 0.9706, 0.18, 0.8409], ["Al", 0.6219, 0.9502, 0.4202], ["O", 0.6264, 0.2871, 0.5418], ["Al", 0.6453, 0.5856, 0.5789], ["O", 0.2093, 0.7751, 0.8252], ["O", 0.3806, 0.2965, 0.7194], ["O", 0.6404, 0.1574, 0.2751], ["O", 0.0386, 0.3532, 0.8421], ["O", 0.4355, 0.7055, 0.5103], ["O", 0.7378, 0.8272, 0.4954], ["O", 0.2885, 0.528, 0.8053], ["O", 0.8973, 0.0767, 0.4961], ["Al", 0.7061, 0.3988, 0.412], ["O", 0.5125, 0.9874, 0.2196], ["O", 0.9358, 0.6943, 0.2666], ["Al", 0.0994, 0.0592, 0.3018], ["O", 0.3471, 0.8147, 0.7448], ["Si", 0.8439, 0.9498, 0.4632], ["Al", 0.4225, 0.398, 0.5456], ["O", 0.1312, 0.4038, 0.6343], ["Al", 0.3187, 0.5998, 0.5557], ["O", 0.7453, 0.3842, 0.6198], ["Al", 0.1696, 0.4532, 0.6948], ["O", 0.5282, 0.0883, 0.6225], ["O", 0.4744, 0.3636, 0.4888], ["Al", 0.5283, 0.3663, 0.7559], ["O", 0.2794, 0.0286, 0.6452], ["O", 0.8529, 0.1332, 0.7996], ["O", 0.4059, 0.1666, 0.2592], ["O", 0.7004, 0.6935, 0.6252], ["Si", 0.4383, 0.842, 0.502], ["Si", 0.8694, 0.5769, 0.3036], ["O", 0.9932, 0.7839, 0.864], ["O", 0.1126, 0.8065, 0.591], ["O", 0.1031, 0.5983, 0.4329], ["O", 0.5354, 0.5947, 0.3404], ["O", 0.0151, 0.5512, 0.8667], ["O", 0.957, 0.9257, 0.4448], ["Al", 0.0302, 0.2201, 0.5007], ["O", 0.7675, 0.9669, 0.4176], ["O", 0.7977, 0.05, 0.2497], ["Al", 0.7668, 0.2894, 0.3075], ["Si", 0.3899, 0.6358, 0.8418], ["O", 0.9536, 0.687, 0.4401], ["O", 0.8635, 0.2255, 0.3174], ["O", 0.5858, 0.4436, 0.3941], ["O", 0.0599, 0.4245, 0.7434], ["Al", 0.4758, 0.0779, 0.2624], ["O", 0.4448, 0.073, 0.7149], ["Si", 0.4258, 0.0961, 0.6586], ["Si", 0.5867, 0.4984, 0.3385], ["O", 0.0427, 0.3646, 0.4978], ["O", 0.9462, 0.0901, 0.8914], ["O", 0.2724, 0.8014, 0.653], ["O", 0.6341, 0.0991, 0.7719], ["Si", 0.506, 0.1045, 0.7696], ["O", 0.1559, 0.1945, 0.4849], ["O", 0.2022, 0.3489, 0.7289], ["Si", 0.3476, 0.8417, 0.8032], ["Si", 0.9408, 0.4082, 0.8498], ["Al", 0.5737, 0.4995, 0.4535], ["Si", 0.2602, 0.7263, 0.7023], ["Si", 0.9088, 0.3829, 0.7427], ["Al", 0.055, 0.6947, 0.8395], ["O", 0.2498, 0.2786, 0.6452], ["Si", 0.9148, 0.151, 0.2845], ["Al", 0.2067, 0.7755, 0.5483], ["Al", 0.4745, 0.6497, 0.3852], ["Al", 0.2665, 0.9488, 0.3529], ["O", 0.3174, 0.5898, 0.3991], ["O", 0.2967, 0.439, 0.5633], ["O", 0.0978, 0.2145, 0.5694], ["Al", 0.0532, 0.5069, 0.4957], ["O", 0.5227, 0.6385, 0.8462], ["O", 0.6436, 0.7304, 0.7622], ["O", 0.8597, 0.6456, 0.6714], ["Si", 0.3825, 0.2246, 0.3089], ["O", 0.125, 0.1033, 0.7181], ["O", 0.1944, 0.9243, 0.4137], ["O", 0.4901, 0.3716, 0.3091], ["O", 0.7348, 0.5612, 0.323], ["O", 0.4379, 0.5147, 0.6704], ["O", 0.7463, 0.9964, 0.7217], ["Al", 0.5936, 0.2441, 0.6049], ["O", 0.3977, 0.6616, 0.6082], ["O", 0.8662, 0.4485, 0.4154], ["O", 0.1597, 0.8394, 0.4992], ["O", 0.5746, 0.937, 0.4818], ["Si", 0.026, 0.8624, 0.5648], ["Si", 0.9097, 0.7746, 0.8168], ["O", 0.1927, 0.8354, 0.2314], ["O", 0.3225, 0.234, 0.5568], ["O", 0.1405, 0.9361, 0.317], ["H", 0.1772, 0.7533, 0.2223], ["H", 0.0998, 0.3105, 0.2606], ["H", 0.447, 0.9021, 0.213], ["H", 0.9736, 0.9575, 0.2278], ["H", 0.7507, 0.2611, 0.8714], ["H", 0.8646, 0.0179, 0.8962], ["H", 0.243, 0.5926, 0.8966], ["H", 0.1301, 0.1688, 0.7916]]}, "structure_after_r2scan": {"lattice_angstrom": [[12.271, 0.0, 0.0], [-6.135, 10.627, 0.0], [0.0, 0.0, 27.314]], "sites_fractional": [["Mo", 0.2023, 0.6347, 0.0629], ["Te", 0.8745, 0.3031, 0.9991], ["Te", 0.8696, 0.3027, 0.1305], ["Mo", 0.3719, 0.9723, 0.0622], ["Te", 0.0373, 0.6364, 0.9969], ["Te", 0.0378, 0.6372, 0.1289], ["Mo", 0.2065, 0.1379, 0.0632], ["Te", 0.8729, 0.805, 0.9966], ["Te", 0.8725, 0.8037, 0.1284], ["Mo", 0.372, 0.4717, 0.0628], ["Te", 0.0406, 0.1386, 0.9982], ["Te", 0.0391, 0.1343, 0.13], ["Mo", 0.5388, 0.8025, 0.0619], ["Te", 0.2, 0.4654, 0.9987], ["Te", 0.2058, 0.4708, 0.1298], ["Mo", 0.5393, 0.3075, 0.0618], ["Te", 0.2053, 0.9716, 0.9964], ["Te", 0.2068, 0.9721, 0.1284], ["Mo", 0.7055, 0.6376, 0.0625], ["Te", 0.3711, 0.3052, 0.9965], ["Te", 0.3731, 0.3059, 0.1287], ["Mo", 0.873, 0.9709, 0.0629], ["Te", 0.5387, 0.6364, 0.9961], ["Te", 0.5391, 0.6377, 0.1285], ["Mo", 0.7047, 0.1374, 0.0633], ["Te", 0.3701, 0.8029, 0.9968], ["Te", 0.3707, 0.8024, 0.1263], ["Mo", 0.8715, 0.4703, 0.0635], ["Te", 0.5398, 0.1392, 0.9966], ["Te", 0.5379, 0.1421, 0.1272], ["Mo", 0.0397, 0.8046, 0.0627], ["Te", 0.7076, 0.4724, 0.9964], ["Te", 0.7046, 0.4713, 0.1289], ["Mo", 0.0376, 0.3013, 0.0656], ["Te", 0.706, 0.9712, 0.9971], ["Te", 0.7044, 0.9691, 0.128], ["O", 0.7173, 0.5186, 0.4643], ["O", 0.9404, 0.6949, 0.7815], ["Si", 0.7534, 0.1202, 0.7491], ["O", 0.5678, 0.5025, 0.7916], ["O", 0.5453, 0.7844, 0.6783], ["O", 0.3653, 0.868, 0.5483], ["Al", 0.5399, 0.1729, 0.3833], ["O", 0.3939, 0.1484, 0.3578], ["Al", 0.7559, 0.4848, 0.673], ["Si", 0.1871, 0.3423, 0.6045], ["O", 0.3285, 0.6022, 0.8981], ["O", 0.5448, 0.584, 0.5292], ["O", 0.9098, 0.5146, 0.5196], ["Al", 0.0712, 0.8413, 0.2627], ["O", 0.3879, 0.0859, 0.4864], ["O", 0.397, 0.9758, 0.3119], ["O", 0.6744, 0.2982, 0.357], ["Si", 0.457, 0.8981, 0.3456], ["O", 0.5414, 0.6272, 0.4382], ["Al", 0.2632, 0.6963, 0.4108], ["Al", 0.5016, 0.2397, 0.4924], ["Al", 0.977, 0.681, 0.7198], ["O", 0.8765, 0.4928, 0.71], ["O", 0.2908, 0.6209, 0.6937], ["O", 0.0478, 0.9703, 0.2438], ["Al", 0.6461, 0.0132, 0.2632], ["O", 0.3005, 0.8129, 0.3645], ["Al", 0.1721, 0.8789, 0.6508], ["O", 0.1074, 0.6607, 0.7165], ["Si", 0.6161, 0.6482, 0.8031], ["O", 0.6104, 0.4429, 0.6979], ["Si", 0.9703, 0.5919, 0.406], ["O", 0.4062, 0.0033, 0.8075], ["O", 0.5391, 0.0261, 0.3867], ["Al", 0.1398, 0.3938, 0.7931], ["Si", 0.2284, 0.2554, 0.7056], ["Si", 0.1777, 0.1625, 0.5379], ["O", 0.8556, 0.4039, 0.7956], ["O", 0.5064, 0.8152, 0.3882], ["O", 0.1095, 0.0135, 0.5483], ["O", 0.4049, 0.7845, 0.8317], ["O", 0.8428, 0.8654, 0.6918], ["O", 0.3334, 0.8225, 0.4571], ["Si", 0.4314, 0.6536, 0.6618], ["O", 0.5911, 0.2564, 0.4401], ["O", 0.0184, 0.2449, 0.2453], ["O", 0.8153, 0.3271, 0.8865], ["O", 0.839, 0.4445, 0.2848], ["Al", 0.0019, 0.9519, 0.7229], ["O", 0.0595, 0.8511, 0.6981], ["O", 0.8181, 0.2546, 0.7171], ["O", 0.0985, 0.2351, 0.8137], ["O", 0.9499, 0.916, 0.7825], ["O", 0.1768, 0.6223, 0.5365], ["Al", 0.0398, 0.8573, 0.4535], ["O", 0.9377, 0.862, 0.6095], ["Al", 0.465, 0.3995, 0.661], ["Al", 0.7667, 0.4351, 0.5558], ["Si", 0.8313, 0.7705, 0.6479], ["O", 0.4686, 0.2547, 0.6442], ["O", 0.9775, 0.087, 0.3181], ["O", 0.7623, 0.5752, 0.5562], ["Al", 0.6824, 0.8484, 0.7131], ["O", 0.5514, 0.8969, 0.3049], ["O", 0.9729, 0.6274, 0.3496], ["Al", 0.5767, 0.7153, 0.4929], ["Al", 0.2871, 0.9439, 0.4633], ["Al", 0.8529, 0.6258, 0.4974], ["O", 0.5187, 0.4455, 0.5983], ["O", 0.2411, 0.2005, 0.3072], ["O", 0.5306, 0.2506, 0.7808], ["O", 0.9382, 0.7847, 0.5183], ["O", 0.754, 0.7136, 0.83], ["Al", 0.9468, 0.1903, 0.8418], ["Al", 0.6171, 0.9545, 0.4208], ["O", 0.6179, 0.2934, 0.5425], ["Al", 0.6393, 0.5929, 0.5788], ["O", 0.1955, 0.7896, 0.8202], ["O", 0.3754, 0.308, 0.7205], ["O", 0.6377, 0.1549, 0.2766], ["O", 0.0188, 0.3635, 0.8419], ["O", 0.4302, 0.7106, 0.5102], ["O", 0.7308, 0.8305, 0.494], ["O", 0.2718, 0.5367, 0.8052], ["O", 0.8938, 0.0802, 0.4969], ["Al", 0.7028, 0.4013, 0.4116], ["O", 0.5142, 0.9824, 0.2213], ["O", 0.9345, 0.6975, 0.2664], ["Al", 0.0981, 0.0636, 0.3005], ["O", 0.346, 0.8222, 0.7456], ["Si", 0.8392, 0.9546, 0.4629], ["Al", 0.4183, 0.4053, 0.5451], ["O", 0.1257, 0.4106, 0.6346], ["Al", 0.3123, 0.6051, 0.5552], ["O", 0.7377, 0.3911, 0.6198], ["Al", 0.1619, 0.4609, 0.6953], ["O", 0.5199, 0.0963, 0.6246], ["O", 0.4689, 0.3688, 0.4882], ["Al", 0.5249, 0.3757, 0.7554], ["O", 0.2687, 0.035, 0.6406], ["O", 0.8365, 0.147, 0.7972], ["O", 0.4075, 0.1673, 0.2585], ["O", 0.6954, 0.7046, 0.6236], ["Si", 0.4338, 0.8476, 0.5025], ["Si", 0.8669, 0.5801, 0.3027], ["O", 0.985, 0.801, 0.8618], ["O", 0.1063, 0.8109, 0.5902], ["O", 0.0988, 0.6032, 0.4337], ["O", 0.5294, 0.5954, 0.3403], ["O", 0.0008, 0.5652, 0.8632], ["O", 0.9517, 0.9298, 0.4446], ["Al", 0.0251, 0.2251, 0.5001], ["O", 0.7643, 0.9753, 0.4178], ["O", 0.7965, 0.0472, 0.2542], ["Al", 0.7648, 0.2901, 0.3071], ["Si", 0.3773, 0.6415, 0.8419], ["O", 0.9491, 0.6912, 0.4399], ["O", 0.8647, 0.2311, 0.3187], ["O", 0.5832, 0.4464, 0.3929], ["O", 0.0477, 0.4293, 0.7427], ["Al", 0.4739, 0.0752, 0.2607], ["O", 0.4168, 0.0756, 0.7151], ["Si", 0.4126, 0.1029, 0.6579], ["Si", 0.5838, 0.5012, 0.3372], ["O", 0.0376, 0.3697, 0.4985], ["O", 0.9148, 0.1039, 0.8933], ["O", 0.2664, 0.8108, 0.6543], ["O", 0.6145, 0.093, 0.7618], ["Si", 0.4933, 0.1088, 0.7671], ["O", 0.1525, 0.2027, 0.4854], ["O", 0.1937, 0.3568, 0.7299], ["Si", 0.3374, 0.8505, 0.8035], ["Si", 0.923, 0.4212, 0.8487], ["Al", 0.5687, 0.5015, 0.4517], ["Si", 0.2545, 0.7357, 0.7036], ["Si", 0.8977, 0.3914, 0.7415], ["Al", 0.0441, 0.7098, 0.8382], ["O", 0.2503, 0.292, 0.6459], ["Si", 0.9142, 0.1529, 0.2867], ["Al", 0.2017, 0.7817, 0.5477], ["Al", 0.4689, 0.6515, 0.3849], ["Al", 0.263, 0.9526, 0.3516], ["O", 0.3122, 0.5921, 0.3995], ["O", 0.2908, 0.4452, 0.5627], ["O", 0.0939, 0.2203, 0.5705], ["Al", 0.0464, 0.5114, 0.4958], ["O", 0.5125, 0.65, 0.8395], ["O", 0.6396, 0.7338, 0.756], ["O", 0.8537, 0.6555, 0.6698], ["Si", 0.3819, 0.2268, 0.3069], ["O", 0.12, 0.1132, 0.7165], ["O", 0.1902, 0.9285, 0.413], ["O", 0.4895, 0.3744, 0.3075], ["O", 0.7321, 0.5656, 0.3223], ["O", 0.433, 0.5258, 0.6709], ["O", 0.7482, 0.0081, 0.7184], ["Al", 0.5857, 0.2513, 0.6059], ["O", 0.3873, 0.6673, 0.6081], ["O", 0.8628, 0.4524, 0.4173], ["O", 0.1548, 0.8458, 0.4988], ["O", 0.57, 0.9429, 0.4825], ["Si", 0.0218, 0.8687, 0.5633], ["Si", 0.9004, 0.7901, 0.8153], ["O", 0.1988, 0.8379, 0.2379], ["O", 0.3188, 0.2414, 0.557], ["O", 0.1363, 0.9393, 0.317], ["H", 0.1823, 0.765, 0.2191], ["H", 0.0933, 0.3159, 0.2579], ["H", 0.4521, 0.8995, 0.2096], ["H", 0.9901, 0.9721, 0.2203], ["H", 0.7298, 0.3059, 0.8802], ["H", 0.8302, 0.0417, 0.9018], ["H", 0.2415, 0.5765, 0.9036], ["H", 0.1117, 0.174, 0.7966]]}, "definitions": "The barrier for holes is the channel's valence edge less the insulator's, and that for electrons is the insulator's conduction edge less the channel's. By our own rule, the glass's valence edge passes over one filled level for every 20 anions, which in oxides usually puts it 0.2 to 0.7 eV under the highest, and with nitrogen can put it further. Its conduction edge passes over up to as many empty levels that are spread over fewer than ten atoms.", "run_times": ["r²SCAN and HSE06 on the channel in our DFT code, 2 runs (3 to 12 atoms): 17 to 235 s each on 16 vCPUs (AMD EPYC, Intel Xeon).", "melt, quench and vibrations of the glass with PET-MAD, 6 runs (116 atoms): 2,317 to 2,415 s each on 4 vCPUs (AMD EPYC).", "r²SCAN relaxation of the glass in our DFT code, 6 runs (116 atoms): 118 to 211 s each on 16 vCPUs (AMD EPYC, Intel Xeon).", "levels of the glass in our DFT code, once with HSE06 and twice with dielectric-dependent PBE0, 6 runs (116 atoms): 167 to 314 s each on 16 vCPUs (AMD EPYC, Intel Xeon).", "melt and quench of the film with PET-MAD, 16 runs (174 atoms): 2,805 to 3,688 s each on 4 vCPUs (AMD EPYC).", "relaxation of the sheet on the film with PET-MAD and D3, 16 runs (210 atoms): 420 to 1,103 s each on 4 vCPUs (AMD EPYC, Intel Xeon).", "r²SCAN+rVV10 relaxation of the stack in our DFT code, 16 runs (210 atoms): 87 to 347 s each on 16 vCPUs (AMD EPYC, Intel Xeon)."]}